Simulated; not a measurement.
{"formula": "Tl2HfF6", "space_group": "P-3m1", "property": "spin–orbit splittings at the band edges", "method": {"name": "r²SCAN with spin–orbit coupling", "program": "dft", "known_error": "In our tests on 11 semiconductors with no atom heavier than tellurium, r²SCAN's split-off energies were typically 5% under the measured ones (in Carrier and Wei, arXiv:cond-mat/0403409), while its gaps are usually too narrow, and its spin splittings have had only one test against measurement (Sakano et al., arXiv:1205.3005)."}, "notes": ["The bands, and so the gap, were made self-consistent with spin–orbit coupling, with no atom moved.", "The crystal has an inversion, which with time reversal keeps every level twofold, so no band's spins are split.", "The remaining notes are on the crystal's structure and ground state.", "The gap of a halide in r²SCAN is typically 25 to 35% too narrow, by our tests.", "With spin–orbit coupling a gap in r²SCAN is usually too narrow, so it needn't be nearer the real one than the gap without."], "caution": "The crystal's structure or ground state is in some doubt; see the notes after the results.", "values": {"r²SCAN_gap_without_the_coupling_eV": 5.4, "r²SCAN_gap_with_the_coupling_eV": 5.13, "valence_top_at": "L", "conduction_bottom_at": "K", "valence_spin_splitting_meV": 0, "valence_spin_splitting_coefficient_α_eV_Å": 0, "conduction_spin_splitting_meV": 0, "conduction_spin_splitting_coefficient_α_eV_Å": 0}, "structure": {"cell": {"a": 6.101, "c": 4.807}, "sites": [["Tl", "2d", "1/3", "2/3", 0.3332], ["Hf", "1a", 0, 0, 0], ["F", "6i", 0.1575, 0.8425, 0.7674]], "relaxed_in": "r²SCAN", "starting_structure": "a calculated one, made by putting other elements into a structure from the Materials Project or the Crystallography Open Database and relaxing it with the learned potential PET-OMat"}, "ground_state": {"method": "r²SCAN", "program": "dft", "energy_above_hull_meV_per_atom": 10, "magnetic_order": "none"}, "notes_on_the_results": {"notes": ["Without the coupling, neither edge is a threefold level that lies clear of the other bands, so no split-off energy is given.", "The remaining notes are on the crystal's structure and ground state.", "The crystal lies 10 meV per atom above another structure of this formula, one built by analogy with a form of K₂HfF₆, in space group C2/c."]}, "run_times": {"this_property": ["r²SCAN+SOC single point with band energies (9 atoms, 80 k-points, with a search for the band edges over many further k-points): 6 s on 16 vCPUs (Intel Xeon)."]}}